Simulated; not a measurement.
{"formula": "MoMn3N", "space_group": "Pm-3m", "property": "altermagnetism and spin splitting", "method": {"name": "r²SCAN", "program": "dft", "known_error": "Its classing of a given order agreed with a second analysis for all 137 antiferromagnets in our tests, so it is as sure as the calculated order and structure."}, "notes": ["The remaining notes are on the crystal's structure and ground state.", "r²SCAN can give a metal moments that are too large, or that the real one lacks, and can choose the wrong order."], "caution": "The crystal's structure or ground state is in some doubt; see the notes after the results.", "values": {"is_altermagnet": false, "largest_spin_moment_within_a_sphere_μB": 2.75}, "structure": {"cell": {"a": 3.924}, "sites": [["Mo", "1a", 0, 0, 0], ["Mn", "3c", 0, 0.5, 0.5], ["N", "1b", 0.5, 0.5, 0.5]], "relaxed_in": "r²SCAN", "starting_structure": "a calculated one from the Alexandria database"}, "ground_state": {"method": "r²SCAN", "program": "dft", "energy_above_hull_meV_per_atom": 196, "magnetic_order": "antiferromagnetic", "kind_of_order_is_decided_in_this_method": false}, "notes_on_the_results": {"notes": ["In the calculated order, spins are opposed in 1/3 of the Mn–Mn pairs at 2.77 Å and in 1/3 at 3.92 Å. The real crystal's pattern can be another.", "It isn't an altermagnet, since a translation takes one spin's atoms to the other's, which makes the two spins' bands the same at every k-point. None of the orders that were searched is one.", "The remaining notes are on the crystal's structure and ground state.", "The magnetic order is undecided, since the lowest states are too close to rank with confidence.", "In its magnetic order, a distortion strains the crystal by up to 1.0% and shifts atoms by up to 0.02 Å, which is averaged out in the structure that is given."]}}